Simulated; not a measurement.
{"title": "First ligand exchange, on α-cristobalite SiO₂(101) with 4.9 single silanols per nm²: Si(OEt)₄ binds at O–H and loses OEt as EtOH, helped by one H₂O from the gas, which passes the proton on", "sort": "first ligand exchange", "process": "Steps of this sort occur in a precursor's half-cycle of atomic layer deposition. These molecules and this surface are one of many combinations that were calculated for comparison, and need not be a working process.", "equation": "O–H* + Si(OEt)₄ + H₂O → O–Si(OEt)₃* + EtOH + H₂O", "notation": "A star marks what is bound to the surface. OEt is ethoxo. Energies from the gas include the helping molecule's own adsorption.", "surface": "α-cristobalite SiO₂(101) with 4.9 single silanols per nm²", "molecules": ["Si(OEt)₄, tetraethoxysilane (TEOS)", "H₂O, water", "EtOH, ethanol"], "series": [{"series": "on α-cristobalite SiO₂(101) with 4.9 single silanols per nm²: SiL₄ binds at O–H and loses L as HL, helped by one H₂O from the gas, which passes the proton on", "what_changes": "the ligand L", "here": "OEt"}, {"series": "on α-cristobalite SiO₂(101) with 4.9 single silanols per nm²: Si(OEt)₄ binds at O–H and loses OEt as EtOH, with or without a helper, whose own adsorption counts in energies from the gas", "what_changes": "the helping molecule", "here": "one H₂O from the gas, which passes the proton on"}], "method": {"slab": "The slab was cut from the bulk crystal, with two sheets of tetrahedra. Its lowest layers are held at the bulk's places, and their cut bonds are capped with H. Its top was annealed with the learned potential PET-MAD-S 1.6, and r²SCAN+rVV10 then chose among several forms. The cell has r²SCAN+rVV10's own lattice constants. For this record DFT relaxed all but the 40 held atoms of the slab's 112 (Si₃₂H₁₆O₆₄), in a periodic cell of 12.86 by 12.86 Å at 99° (1.63 nm²) that is 27.5 Å high. Any DFT that went into making the slab beforehand, as for its lattice constants, was done in our DFT code, another plane-wave PAW code.", "dft": "Plane-wave PAW DFT in VASP 6.6.1, with a cutoff of 500 eV, the Γ point alone, Gaussian smearing of 0.01 eV and a dipole correction. Each gas is one molecule in a box, at the same cutoff. The PAW datasets are VASP's C_GW_new, H_GW, O_GW_new and Si, whose projectors are applied in real space on slabs. Structures were converged on r²SCAN+rVV10's own forces, to 0.03 eV/Å unless a doubt says otherwise, by our optimiser, in which a learned potential only chooses the next point. Each energy is then a single point from a fresh start, with its total moment held at a whole number. Where a closed shell on a slab had orbitals that polarise easily, or a narrow gap, a start with opposed moments was tried too, and a triplet if that won, if the gap was narrow or, in r²SCAN+rVV10, if one atom had filled and empty levels close together. A molecule with a small gap was tried at other total moments. Other methods began from r²SCAN+rVV10's moments, and on a slab kept an open shell's total. The lowest state is given, and that search can miss a lower one. The values in HSE06-D3(BJ), rev-vdW-DF2 and RPBE are such single points on r²SCAN+rVV10's structures, and not those methods' own minima or saddles. RPBE has no dispersion term, so can put a state that dispersion binds, as it does a large adsorbed molecule, far too high. Short launches in RPBE start each run, seed its spins, and print the charges of r²SCAN+rVV10's orbitals, which they then hold still. Their energies and forces, of which VASP can warn, aren't used.", "search": "Paths were searched with the potential PET-MAD (PET-MAD-S 1.6, learned from r²SCAN without spin), with D3(BJ) added. From 4 choices of reacting atoms it relaxed 352 poses with the bonds half made, tried to climb from 35 of them to saddles, and drove the bonds from 20 other starts, and found 46 paths, repeats included. A second learned potential made 192 further searches for saddles and relaxed 200 poses of the adsorbed gas. The path that is given began as the second potential's proposal. 10 of the lowest paths were then tried in DFT. The record gives one that runs downhill from the gas if there is one, and otherwise the lowest, preferring those without side reactions. Each saddle has a negative curvature in DFT, and was followed down on both sides. A lower path, or another reaction altogether, may exist. Any barrier between the gas and the path's start wasn't searched for in DFT.", "clusters": "A value “on a cluster” is the slab's in HSE06-D3(BJ), plus the named method's less HSE06-D3(BJ)'s on C8H26O6Si2, which is cut from each structure around the reacting atoms, with H on its 3 cut bonds. A gas is its own cluster. Those runs are PySCF's, all-electron and scalar-relativistic (X2C), with density fitting and no counterpoise correction. The functionals are in x2c-TZVPPall with added diffuse functions, and the VV10 and rVV10 terms are evaluated on densities that were converged without them. Whatever the cluster leaves out, such as most of a molecule's binding by dispersion, stays the hybrid's. As a test of the cut, the change from r²SCAN+rVV10 to HSE06-D3(BJ) in the barrier differs by 0.08 eV between cluster and slab, or 6% of that value. In six other cases, ωB97M-V's values on a cluster lay a mean 0.07 eV (6%) from its values on the whole slab in our DFT code, mostly binding more, and 0.19 eV (25%) for one adsorption.", "zero_point_terms": "They are harmonic, from the vibrations of 14 atoms at and around the reacting bonds, with all the others held. Each is for r²SCAN+rVV10's own states, and needn't suit a method whose value is between others. None is given for a value whose free molecule isn't wholly among those atoms. DFT's are from central differences of 0.03 Å, which soften the turning of an X–H, so that a free H₂'s or HF's reads up to about 200i cm⁻¹. "}, "known_errors": ["This sort of step missed our check against measurements. Against 4 measured apparent activation energies, of silanes with silica's OH and of water with Al–CH₃, with zero-point terms added, r²SCAN+rVV10 was off by 0.27 eV on average (31% of their mean size), and too low in 2. On the same structures the error was 0.26 eV (30%) in HSE06-D3(BJ), 0.28 eV (33%) in rev-vdW-DF2, 0.48 eV (56%) in RPBE. Of 5 differences over 0.3 eV between those cases, r²SCAN+rVV10 had the right sign in 3, and was off by 0.45 eV (55%) on average. One reference was measured in supercritical CO₂, and one is our slope through two measured rates. No barrier of a metal precursor, or on a nitride, was checked. As a rough test of energies, one molecule's ligand exchanges in r²SCAN+rVV10 released this share of a whole cycle's measured heat, which includes the film's condensation: 72% for Al₂O₃. These checks, and any counts of repeated searches, are from calculations in our DFT code, another code. On our DFT code's structures for 81 cases, VASP's barriers and energies differed from that code's by a mean 0.016 eV in r²SCAN+rVV10 (1.4% of their mean size), by 0.009 eV or less in HSE06-D3(BJ) and RPBE (under 1%), and by 0.031 eV in rev-vdW-DF2 (3%). In the 38 quickest of 64 cases that were repeated whole, r²SCAN+rVV10's values differed by a median 0.013 eV (1%). But three of those searches ended with another path or site, and had values up to fourfold, or 1.5 eV, apart.", "In 97 random steps of this kind, searched with one potential, a second search with twice the tries found a path more than 0.1 eV lower, or one with no barrier, in 16, where barriers averaged 0.9 eV. Three slower ones hadn't ended, and neither search can find a mechanism that wasn't among its routes.", "In our DFT code, a finer k-mesh moved barriers and reaction energies by under 0.01 eV on average (under 1%), and by 0.17 eV at most.", "Energies are electronic ones, extrapolated to no smearing, with no zero-point, thermal or entropy terms and no spin–orbit coupling. They hold for this slab and coverage, and the slab's size wasn't varied for this case."], "doubts": ["Some of these results are doubtful; see the notes after them."], "reacting_bonds": {"site_and_mechanism": "at an OH bonded to one Si, with that group's own hydrogen, with H₂O passing the proton on", "bonds_to_form": ["H109–O146", "H147–O116", "Si113–O105"], "bonds_to_break": ["O146–H147", "O105–H109", "Si113–O116"]}, "outcome": "One saddle was found on the path.", "values": [{"quantity": "barrier", "definition": "The energy of the saddle less that of the adsorbed complex. The path itself starts 0.41 eV above the latter, and no barrier between those two was calculated.", "eV": {"r²SCAN+rVV10": 1.3, "HSE06-D3(BJ)": 1.4, "rev-vdW-DF2": 1.24, "RPBE": 1.49, "ωB97M-V on a cluster": 1.41}, "agreement": "The slab's 3 methods with dispersion span 0.16 eV, or 12% of r²SCAN+rVV10's value.", "zero_point_term_to_add_eV": {"r²SCAN+rVV10": -0.12}}, {"quantity": "saddle's energy from the gas", "definition": "The energy of the saddle less that of the reactants apart. It's negative where the saddle lies below the gas's level.", "eV": {"r²SCAN+rVV10": -0.85, "HSE06-D3(BJ)": -0.7, "rev-vdW-DF2": -0.72, "RPBE": 1.29, "ωB97M-V on a cluster": -0.65}, "agreement": "The slab's 3 methods with dispersion agree on the sign, and span 0.15 eV, or 18% of r²SCAN+rVV10's value. RPBE, without dispersion, has the opposite sign to r²SCAN+rVV10."}, {"quantity": "reverse barrier", "definition": "The energy of the saddle less that of the path's end.", "eV": {"r²SCAN+rVV10": 1.15, "HSE06-D3(BJ)": 1.32, "rev-vdW-DF2": 1.1, "RPBE": 1.75, "ωB97M-V on a cluster": 1.35}, "agreement": "The slab's 3 methods with dispersion span 0.22 eV, or 19% of r²SCAN+rVV10's value.", "zero_point_term_to_add_eV": {"r²SCAN+rVV10": -0.13}}, {"quantity": "adsorption energy", "definition": "The energy of the adsorbed complex less that of the reactants apart. It's negative where the gas binds, before it reacts. Only places near the reacting sites were searched.", "eV": {"r²SCAN+rVV10": -2.15, "HSE06-D3(BJ)": -2.11, "rev-vdW-DF2": -1.96, "RPBE": -0.2, "ωB97M-V on a cluster": -2.06}, "agreement": "The slab's 3 methods with dispersion agree on the sign, and span 0.19 eV, or 9% of r²SCAN+rVV10's value. RPBE, without dispersion, has the same sign as r²SCAN+rVV10."}, {"quantity": "reaction energy", "definition": "The energy of the products apart less that of the reactants apart. It's negative where the step releases energy. The surface after was relaxed from this path's end, and may not be in its lowest form.", "eV": {"r²SCAN+rVV10": -0.85, "HSE06-D3(BJ)": -0.94, "rev-vdW-DF2": -0.77, "RPBE": -0.13, "ωB97M-V on a cluster": -0.92}, "agreement": "The slab's 3 methods with dispersion agree on the sign, and span 0.17 eV, or 20% of r²SCAN+rVV10's value. RPBE, without dispersion, has the same sign as r²SCAN+rVV10."}, {"quantity": "reaction energy to the lowest product found", "definition": "The same equation's energy, to the lowest product of a separate search over sites and conformers, which a learned potential proposed and DFT relaxed. No path to that product was calculated. This case's series take this value. Its route or site, before it relaxed: at an OH bonded to one Si, with that group's own hydrogen, with H₂O passing the proton on. In it O98 is bonded to Si113 and Si74; Si113 is bonded to O98, O140, O124 and O132. It's the lower of the two in r²SCAN+rVV10, but in RPBE the product of the plain reaction energy lies lower.", "eV": {"r²SCAN+rVV10": -1.07, "HSE06-D3(BJ)": -1.17, "rev-vdW-DF2": -0.97, "RPBE": -0.07}, "agreement": "The slab's 3 methods with dispersion agree on the sign, and span 0.20 eV, or 19% of r²SCAN+rVV10's value. RPBE, without dispersion, has the same sign as r²SCAN+rVV10."}, {"quantity": "reaction energy before anything leaves", "definition": "The energy of the path's end less that of the reactants apart.", "eV": {"r²SCAN+rVV10": -2.01, "HSE06-D3(BJ)": -2.02, "rev-vdW-DF2": -1.82, "RPBE": -0.46, "ωB97M-V on a cluster": -2.0}, "agreement": "The slab's 3 methods with dispersion agree on the sign, and span 0.20 eV, or 10% of r²SCAN+rVV10's value. RPBE, without dispersion, has the same sign as r²SCAN+rVV10."}, {"quantity": "desorption energy of what leaves", "definition": "The energy of the products apart less that of the path's end. It includes the surface's relaxation afterwards, and no barrier to it was searched for.", "eV": {"r²SCAN+rVV10": 1.16, "HSE06-D3(BJ)": 1.08, "rev-vdW-DF2": 1.05, "RPBE": 0.32, "ωB97M-V on a cluster": 1.08}, "agreement": "The slab's 3 methods with dispersion agree on the sign, and span 0.11 eV, or 9% of r²SCAN+rVV10's value. RPBE, without dispersion, has the same sign as r²SCAN+rVV10."}], "rate_constants": {"about": "log₁₀ of rates in s⁻¹ over one saddle at one site, by harmonic transition-state theory. Each takes its method's energies, and r²SCAN+rVV10's quantum vibrations of the atoms that the zero-point terms cover, with those under 50 cm⁻¹ raised to that. The spread is that of the methods with dispersion. It isn't the whole error, since tunnelling, other paths, anharmonic motion and the other atoms' entropy are left out. None is given where a barrier is too low for the theory, or from a molecule that the method binds by under 3kT. They haven't been checked against measurements, and aren't rates of growth or etching.", "tables": [{"of": "From the adsorbed complex over the saddle. The molecule can desorb instead, so this doesn't rank gases by how readily they react.", "rates": [{"celsius": 100, "log10_per_second": {"r²SCAN+rVV10": -3.9, "HSE06-D3(BJ)": -5.4, "rev-vdW-DF2": -3.1, "RPBE": null, "ωB97M-V on a cluster": -5.4}, "spread_in_decades": 2.3}, {"celsius": 200, "log10_per_second": {"r²SCAN+rVV10": -0.6, "HSE06-D3(BJ)": -1.8, "rev-vdW-DF2": 0.0, "RPBE": null, "ωB97M-V on a cluster": -1.8}, "spread_in_decades": 1.8}, {"celsius": 300, "log10_per_second": {"r²SCAN+rVV10": 1.5, "HSE06-D3(BJ)": 0.5, "rev-vdW-DF2": 2.0, "RPBE": null, "ωB97M-V on a cluster": 0.5}, "spread_in_decades": 1.5}, {"celsius": 400, "log10_per_second": {"r²SCAN+rVV10": 3.0, "HSE06-D3(BJ)": 2.2, "rev-vdW-DF2": 3.4, "RPBE": null, "ωB97M-V on a cluster": 2.1}, "spread_in_decades": 1.3}]}, {"of": "Backwards from the path's end over the saddle. The molecule can desorb instead, so this doesn't rank gases by how readily they react.", "rates": [{"celsius": 100, "log10_per_second": {"r²SCAN+rVV10": -2.2, "HSE06-D3(BJ)": -4.4, "rev-vdW-DF2": -1.4, "RPBE": -10.2, "ωB97M-V on a cluster": -4.8}, "spread_in_decades": 3.4}, {"celsius": 200, "log10_per_second": {"r²SCAN+rVV10": 0.7, "HSE06-D3(BJ)": -1.1, "rev-vdW-DF2": 1.2, "RPBE": -5.7, "ωB97M-V on a cluster": -1.4}, "spread_in_decades": 2.6}, {"celsius": 300, "log10_per_second": {"r²SCAN+rVV10": 2.5, "HSE06-D3(BJ)": 1.0, "rev-vdW-DF2": 2.9, "RPBE": -2.8, "ωB97M-V on a cluster": 0.8}, "spread_in_decades": 2.1}, {"celsius": 400, "log10_per_second": {"r²SCAN+rVV10": 3.8, "HSE06-D3(BJ)": 2.5, "rev-vdW-DF2": 4.2, "RPBE": -0.7, "ωB97M-V on a cluster": 2.3}, "spread_in_decades": 1.9}]}]}, "notes": ["HSE06-D3(BJ)'s exact exchange is on VASP's coarser grid (PRECFOCK = Fast). "], "states": {"about": "All of these are r²SCAN+rVV10's, unless a key names another method. An atom's number is its place in the cell, and a bonded neighbour is any atom within about 1.3 times the sum of the covalent radii, which at a saddle can be a mere contact. Energies count from the surface before the step, with any arriving gas far away. An imaginary wavenumber is from DFT's curvature along a direction that the optimiser's model gave, so its size is roughly a lower limit. Stiff vibrations are the harmonic ones above 1300 cm⁻¹, of the atoms around the reacting bonds alone. A slab's gap and edges are those of the whole thin slab at its k-points, surface states and underside included, so they aren't the material's own. Where a molecule has no bound empty level, its LUMO is a state of its box. The dipole is the whole cell's, and is positive where its positive end is on top. Bader's charges are from VASP's smooth valence density, in basins that critic2 found, and in tests lay up to 0.23 e from those of our DFT code (about 6% of Si's, and 10% of H's). ", "in_order": [{"state": "the surface before the step", "is": "a minimum", "lengths_Å": {"O105–H109": 0.96}, "stiff_vibrations_per_cm": [3773], "bonded_neighbours_Å": {"O105": "H109 0.96, Si81 1.63", "H109": "O105 0.96"}, "bader_charges_e": {"O105": -1.49, "H109": 0.69}, "gap_eV": {"r²SCAN+rVV10": 6.71, "HSE06-D3(BJ)": 7.75}, "band_edges_from_the_vacuum_eV": {"r²SCAN+rVV10": {"highest_filled": -8.31, "lowest_empty": -1.6}, "HSE06-D3(BJ)": {"highest_filled": -9.2, "lowest_empty": -1.44}}, "dipole_e_Å": -0.1}, {"state": "the first arriving gas", "is": "a molecule of SiC₈H₂₀O₄", "lengths_Å": {"Si113–O116": 1.63}, "stiff_vibrations_per_cm": [1391, 1501, 3013, 3057], "bonded_neighbours_Å": {"Si113": "O132 1.63, O116 1.63, O140 1.63, O124 1.63", "O116": "C115 1.43, Si113 1.63"}, "bader_charges_e": {"Si113": 3.21, "O116": -1.39}, "homo_lumo_gap_eV": {"r²SCAN+rVV10": 6.52, "HSE06-D3(BJ)": 7.1}}, {"state": "the second arriving gas", "is": "a molecule of H₂O", "lengths_Å": {"O146–H147": 0.96}, "stiff_vibrations_per_cm": [1629, 3778, 3882], "bonded_neighbours_Å": {"O146": "H147 0.96, H148 0.96", "H147": "O146 0.96"}, "bader_charges_e": {"O146": -1.25, "H147": 0.62}, "homo_lumo_gap_eV": {"r²SCAN+rVV10": 7.19, "HSE06-D3(BJ)": 7.95}}, {"state": "the adsorbed complex", "is": "a minimum off the path, the lowest that was found with the gas whole, which may lie at another site", "energy_eV": -2.15, "lengths_Å": {"H147–O116": 3.56, "O146–H147": 0.98, "Si113–O116": 1.64, "O146–H109": 1.64, "O124–H104": 1.69}, "stiff_vibrations_per_cm": [1391, 1503, 1633, 3032, 3097, 3103, 3542, 3645], "bonded_neighbours_Å": {"H104": "O100 0.99", "H109": "O105 1.00", "Si113": "O132 1.62, O140 1.62, O124 1.63, O116 1.64", "O116": "C115 1.45, Si113 1.64", "O124": "C123 1.45, Si113 1.63", "O146": "H148 0.97, H147 0.98", "H147": "O146 0.98"}, "bader_charges_e": {"H104": 0.73, "H109": 0.73, "Si113": 3.21, "O116": -1.38, "O124": -1.38, "O146": -1.31, "H147": 0.64, "sum over the atoms from the gas": 0.09}, "gap_eV": {"r²SCAN+rVV10": 6.29, "HSE06-D3(BJ)": 7.26}, "dipole_e_Å": 0.61}, {"state": "the path's start", "is": "a minimum", "energy_eV": -1.74, "lengths_Å": {"H109–O146": 1.77, "H147–O116": 2.7, "Si113–O105": 3.02, "O146–H147": 0.96, "O105–H109": 0.98, "Si113–O116": 1.63}}, {"state": "the saddle", "is": "a saddle", "energy_eV": -0.85, "lengths_Å": {"H109–O146": 1.12, "H147–O116": 1.24, "Si113–O105": 1.91, "O146–H147": 1.17, "O105–H109": 1.33, "Si113–O116": 1.75}, "angles_deg": {"H147–O146–H109": 84, "O105–H109–O146": 155, "O146–H147–O116": 158, "Si113–O116–H147": 112, "H109–O105–Si113": 107, "O116–Si113–O105": 82}, "imaginary_wavenumber_per_cm": 873, "bonded_neighbours_Å": {"O105": "Si81 1.62, Si113 1.91", "H109": "O146 1.12", "Si113": "O132 1.66, O140 1.67, O124 1.69, O116 1.75, O105 1.91", "O116": "H147 1.24, C115 1.45, Si113 1.75", "O146": "H148 0.98, H109 1.12, H147 1.17", "H147": "O146 1.17, O116 1.24"}, "bader_charges_e": {"O105": -1.55, "H109": 0.66, "Si113": 3.22, "O116": -1.33, "O146": -1.31, "H147": 0.66}, "gap_eV": {"r²SCAN+rVV10": 5.2, "HSE06-D3(BJ)": 6.1}, "dipole_e_Å": 0.65}, {"state": "the path's end", "is": "a minimum", "energy_eV": -2.01, "lengths_Å": {"H109–O146": 0.97, "H147–O116": 0.97, "Si113–O105": 1.62, "O146–H147": 1.85, "O105–H109": 2.72, "Si113–O116": 5.34}, "bonded_neighbours_Å": {"O105": "Si81 1.61, Si113 1.62", "H109": "O146 0.97", "Si113": "O105 1.62, O132 1.63, O140 1.63, O124 1.63", "O116": "H147 0.97, C115 1.42", "O146": "H109 0.97, H148 0.98", "H147": "O116 0.97"}, "bader_charges_e": {"O105": -1.62, "H109": 0.68, "Si113": 3.21, "O116": -1.23, "O146": -1.34, "H147": 0.66}, "gap_eV": {"r²SCAN+rVV10": 5.0, "HSE06-D3(BJ)": 6.08}, "dipole_e_Å": 0.48}, {"state": "the surface after the step", "is": "a minimum", "lengths_Å": {"Si113–O105": 1.62}, "bonded_neighbours_Å": {"O105": "Si81 1.62, Si113 1.62", "Si113": "O105 1.62, O124 1.62, O132 1.64, O140 1.64"}, "bader_charges_e": {"O105": -1.62, "Si113": 3.21}, "gap_eV": {"r²SCAN+rVV10": 6.17, "HSE06-D3(BJ)": 7.15}, "band_edges_from_the_vacuum_eV": {"r²SCAN+rVV10": {"highest_filled": -7.07, "lowest_empty": -0.9}, "HSE06-D3(BJ)": {"highest_filled": -7.93, "lowest_empty": -0.79}}, "dipole_e_Å": 0.52}, {"state": "the first leaving gas", "is": "a molecule of C₂H₆O", "lengths_Å": {"H147–O116": 0.96}, "stiff_vibrations_per_cm": [1428, 1510, 2965, 2996, 3802], "bonded_neighbours_Å": {"O116": "H147 0.96, C115 1.43", "H147": "O116 0.96"}, "bader_charges_e": {"O116": -1.18, "H147": 0.61}, "homo_lumo_gap_eV": {"r²SCAN+rVV10": 6.29, "HSE06-D3(BJ)": 6.94}}, {"state": "the second leaving gas", "is": "a molecule of H₂O", "lengths_Å": {"H109–O146": 0.96}, "stiff_vibrations_per_cm": [1631, 3776, 3880], "bonded_neighbours_Å": {"H109": "O146 0.96", "O146": "H148 0.96, H109 0.96"}, "bader_charges_e": {"H109": 0.62, "O146": -1.22}, "homo_lumo_gap_eV": {"r²SCAN+rVV10": 7.2, "HSE06-D3(BJ)": 7.95}}]}, "structures": {"about": "Positions in Å of the reacting groups and the atoms that hold them, with the vacuum along +z. The slab is periodic in its plane, so two bonded atoms may be printed a cell apart. The minima and saddles are r²SCAN+rVV10's.", "the path's start": "Si81 5.12 12.30 12.78; O105 4.88 11.64 14.23; H109 5.54 11.01 14.58; Si113 3.32 12.29 16.74; C114 6.30 13.51 18.25; C115 5.52 12.22 18.35; O116 4.85 11.91 17.12; H117 5.62 14.36 18.09; H118 7.00 13.47 17.41; H119 6.86 13.69 19.17; H120 4.79 12.27 19.17; H121 6.20 11.38 18.56; C122 0.75 13.12 19.60; C123 1.25 13.14 18.18; O124 2.60 12.66 18.16; H125 -0.28 13.51 19.64; H126 0.76 12.11 20.00; H127 1.38 13.75 20.24; H128 0.62 12.51 17.53; H129 1.23 14.16 17.76; C130 3.80 15.79 16.17; C131 4.12 14.52 15.41; O132 3.12 13.50 15.67; H133 2.81 16.17 15.89; H134 3.81 15.62 17.25; H135 4.54 16.56 15.92; H136 4.10 14.71 14.33; H137 5.11 14.13 15.66; C138 1.82 8.72 15.89; C139 2.41 9.77 16.79; O140 2.57 11.01 16.06; H141 2.48 8.53 15.04; H142 1.69 7.79 16.44; H143 0.84 9.03 15.51; H144 1.76 9.96 17.66; H145 3.39 9.46 17.17; O146 6.39 9.64 15.32; H147 6.32 9.80 16.27; H148 7.27 9.26 15.13", "the saddle": "Si81 5.12 12.32 12.84; O105 4.97 11.68 14.32; H109 5.73 10.62 14.54; Si113 4.05 12.08 15.95; C114 6.46 13.17 18.29; C115 6.04 11.75 18.00; O116 5.60 11.62 16.62; H117 5.61 13.84 18.20; H118 7.25 13.49 17.60; H119 6.85 13.24 19.31; H120 5.24 11.43 18.66; H121 6.89 11.06 18.09; C122 1.80 12.74 19.17; C123 2.24 13.01 17.74; O124 3.49 12.39 17.52; H125 0.85 13.22 19.38; H126 1.69 11.66 19.33; H127 2.55 13.11 19.87; H128 1.49 12.65 17.03; H129 2.33 14.09 17.57; C130 4.11 15.83 15.98; C131 4.53 14.64 15.14; O132 3.61 13.55 15.30; H133 3.10 16.14 15.73; H134 4.15 15.59 17.05; H135 4.78 16.67 15.78; H136 4.54 14.92 14.08; H137 5.55 14.32 15.40; C138 1.96 8.68 15.90; C139 2.49 9.92 16.57; O140 3.08 10.78 15.58; H141 2.75 8.16 15.35; H142 1.55 8.00 16.65; H143 1.16 8.92 15.19; H144 1.69 10.46 17.09; H145 3.26 9.67 17.31; O146 6.23 9.85 15.18; H147 6.08 10.65 16.03; H148 7.14 9.61 14.92", "the path's end": "Si81 5.10 12.28 12.76; O105 4.90 11.60 14.21; H109 6.35 10.08 15.93; Si113 4.13 11.84 15.61; C114 8.08 6.40 17.24; C115 6.89 6.63 18.15; O116 5.74 7.10 17.46; H117 8.44 7.35 16.83; H118 7.81 5.74 16.41; H119 8.91 5.95 17.79; H120 7.17 7.33 18.96; H121 6.59 5.69 18.63; C122 5.81 10.52 18.82; C123 5.11 11.67 18.12; O124 5.32 11.58 16.70; H125 5.68 10.61 19.90; H126 5.40 9.56 18.50; H127 6.88 10.54 18.59; H128 4.03 11.67 18.34; H129 5.51 12.63 18.46; C130 3.71 15.63 16.33; C131 4.25 14.51 15.48; O132 3.45 13.32 15.69; H133 2.67 15.84 16.07; H134 3.77 15.39 17.39; H135 4.29 16.54 16.14; H136 4.22 14.77 14.42; H137 5.30 14.29 15.74; C138 1.98 8.57 15.89; C139 3.00 9.51 16.48; O140 2.90 10.81 15.84; H141 2.19 8.40 14.83; H142 2.04 7.61 16.40; H143 0.97 8.97 16.01; H144 2.84 9.65 17.55; H145 4.01 9.11 16.34; O146 6.48 9.15 15.66; H147 6.03 7.82 16.87; H148 7.36 9.05 15.25"}, "notes_on_the_results": {"doubts": ["The path's start lies 0.41 eV above the adsorbed complex. No path up to it was converged, so a higher saddle may lie there. Or a much easier way may start from that complex."]}, "run_times": ["search for the step's paths with the learned potential PET-MAD and D3(BJ) (148 atoms): 16,803 s on 16 vCPUs (AMD EPYC).", "first guesses at the step's saddles with the learned potential PET-MAD and D3(BJ) (148 atoms): 791 s on 16 vCPUs (AMD EPYC).", "searches for saddles and their ends with a learned potential, and not DFT, 3 runs (148 atoms): 50 to 339 s each on one shared H100.", "relaxations with a learned potential, and not DFT, 2 runs (136 to 148 atoms): 34 to 55 s each on one shared H100.", "checks of the proposed structures with the learned potential PET-MAD and D3(BJ), 2 runs (148 atoms): 81 to 334 s each on 8 vCPUs (AMD EPYC, Intel Xeon).", "search for the lowest product with the learned potential PET-MAD and D3(BJ) (148 atoms): 764 s on 16 vCPUs (AMD EPYC).", "single points of a molecule or a capped cluster in HSE06-D3(BJ), ωB97M-V, r²SCAN+rVV10, in a triple-zeta basis, in PySCF, 4 runs (3 to 9 atoms): 10 to 35 s each on 8 vCPUs (AMD EPYC).", "single points of a molecule or a capped cluster in HSE06-D3(BJ), ωB97M-V, r²SCAN+rVV10, in a triple-zeta basis, in PySCF, 5 runs (30 to 42 atoms): 193 to 510 s each on 16 vCPUs (AMD EPYC, Intel Xeon)."]}